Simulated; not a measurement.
{"formula": "Zr2Ni3As3", "space_group": "Pnma", "property": "relaxed structure and formation energy", "method": {"name": "r²SCAN", "program": "dft", "known_error": "On compounds other than oxides and halides in our tests, it missed measured formation enthalpies by 0.06 eV per atom and volumes by 1.6% on average. Its competing phases and elements may have used any of our builds. Put on one zero, their energies agreed within 0.13 meV per atom in nine of ten, but about one magnetic run in fifty ended in another state."}, "notes": ["A learned potential took the relaxation's first steps, and DFT finished it. No distortion of lower symmetry was looked for, except any that an order of spins or orbitals brings, so the crystal may be unstable against one.", "The hull is built from a list of measured and predicted phases of these elements, in the same method. Most of those were relaxed by a learned potential and then loosely by DFT, which in a few left the potential's cell as it was.", "In our tests the cohesive energies of 22 transition metals missed by 0.4 eV per atom on average, and a compound carries its elements' errors in proportion.", "The states at the Fermi level are averaged over about 0.1 eV.", "A label such as Zr1 counts that element's sites, in the structure's order.", "The formation energy is relative to ω-Zr (lower in r²SCAN than its usual form), ferromagnetic fcc Ni and black As (not its usual form).", "Our list of phases has no other structure of this formula, so none was compared."], "values": {"formation_energy_eV_per_atom": -0.861, "energy_above_hull_meV_per_atom": 0, "cohesive_energy_eV_per_atom": 5.1, "band_gap_eV": 0.0, "states_at_fermi_level_per_eV_per_atom": 0.51, "unenhanced_sommerfeld_coefficient_mJ_per_K2_per_mol_of_atoms": 1.2, "density_g_per_cm3": 7.88, "volume_Å3_per_atom": 15.36, "magnetic_order": "none", "dimensions_of_bonding": 3, "is_polar": false, "nearest_neighbours_Å": {"Ni–As": 2.3, "Zr–As": 2.7}, "neighbours": {"Zr1": "6 As at 2.70 to 2.83 Å, 5 Ni (1 at 2.84, 2 at 2.99 and 2 at 3.09 Å) and 6 Zr at 3.74 to 3.93 Å [ZrAs₆ octahedron, angles 79 to 97°]", "Zr2": "6 As (2 at 2.80, 2 at 2.83 and 2 at 2.93 Å), 9 Ni at 3.00 to 3.35 Å and 4 Zr (2 at 3.74, 1 at 3.75 and 1 at 3.83 Å) [ZrAs₆ trigonal prism; 1 more As at 3.71 Å]", "Ni1": "4 As (1 at 2.32, 1 at 2.36 and 2 at 2.39 Å), 3 Ni (1 at 2.63 and 2 at 2.78 Å) and 4 Zr (2 at 3.09 and 2 at 3.11 Å) [NiAs₄ tetrahedron, angles 103 to 115°]", "Ni2": "4 As (1 at 2.30, 1 at 2.32 and 2 at 2.33 Å), 2 Ni at 2.55 Å and 4 Zr (1 at 2.84, 1 at 3.00 and 2 at 3.01 Å) [NiAs₄ tetrahedron, angles 101 to 118°]", "Ni3": "4 As (1 at 2.35, 2 at 2.40 and 1 at 2.42 Å), 3 Ni (2 at 2.55 and 1 at 2.63 Å) and 5 Zr (2 at 2.99, 1 at 3.11 and 2 at 3.24 Å) [NiAs₄ tetrahedron, angles 98 to 117°]", "As1": "6 Ni (2 at 2.32, 2 at 2.39 and 2 at 2.40 Å) and 3 Zr (1 at 2.71 and 2 at 2.93 Å)", "As2": "4 Ni (2 at 2.33, 1 at 2.36 and 1 at 2.42 Å) and 4 Zr (2 at 2.77 and 2 at 2.83 Å)", "As3": "2 Ni at 2.30 and 2.35 Å (138° apart) and 5 Zr (2 at 2.70, 2 at 2.80 and 1 at 2.83 Å)"}, "lowest_mixture_of_other_formulas": [{"formula": "Zr3Ni3As4", "space_group": "I-43d", "share_of_atoms": 0.664, "formation_energy_eV_per_atom": -0.941, "structure_is_by_analogy": true}, {"formula": "Zr3Ni7As4", "space_group": "C2/m", "share_of_atoms": 0.237, "formation_energy_eV_per_atom": -0.725, "structure_is_by_analogy": true}, {"formula": "Ni11As8", "space_group": "P4_12_12", "share_of_atoms": 0.099, "formation_energy_eV_per_atom": -0.309, "structure_is_from": "the Materials Project"}], "energy_above_that_mixture_meV_per_atom": -34}, "structure": {"cell": {"a": 12.681, "b": 3.744, "c": 10.351}, "sites": [["Zr", "4c", 0.0047, 0.25, 0.1667], ["Zr", "4c", 0.2905, 0.25, 0.0721], ["Ni", "4c", 0.0152, 0.25, 0.5975], ["Ni", "4c", 0.2822, 0.25, 0.362], ["Ni", "4c", 0.3351, 0.25, 0.7767], ["As", "4c", 0.1016, 0.25, 0.3997], ["As", "4c", 0.145, 0.25, 0.7611], ["As", "4c", 0.3731, 0.25, 0.554]], "relaxed_in": "r²SCAN", "before_relaxation": {"source": "a calculated one from the Materials Cloud three-dimensional crystals database, as copied in the data set Massive Atomic Diversity", "space_group": "Pnma", "cell": {"a": 12.645, "b": 3.716, "c": 10.288}, "sites": [["Zr", "4c", 0.0053, 0.25, 0.1662], ["Zr", "4c", 0.2911, 0.25, 0.0735], ["Ni", "4c", 0.0145, 0.25, 0.5981], ["Ni", "4c", 0.2813, 0.25, 0.3614], ["Ni", "4c", 0.3347, 0.25, 0.7748], ["As", "4c", 0.1019, 0.25, 0.4001], ["As", "4c", 0.1437, 0.25, 0.7623], ["As", "4c", 0.3733, 0.25, 0.5523]]}}, "notes_on_the_results": {"notes": ["Through its 6 As, Zr1 shares a face with 1 Ni, edges with 6 Zr and 4 Ni, and corners with 8 Zr (Zr–As–Zr 119 to 149°) and 9 Ni. Through its 6 As, Zr2 shares faces with 2 Zr, edges with 2 Zr and 9 Ni, and corners with 8 Zr (Zr–As–Zr 119 to 149°) and 6 Ni. Through its 4 As, Ni1 shares edges with 5 Zr and 3 Ni, and corners with 3 Zr and 12 Ni (Ni–As–Ni 103 to 146°). Through its 4 As, Ni2 shares a face with 1 Zr, edges with 3 Zr and 2 Ni, and corners with 7 Zr and 8 Ni (Ni–As–Ni 107 to 138°). Through its 4 As, Ni3 shares edges with 5 Zr and 3 Ni, and corners with 5 Zr and 8 Ni (Ni–As–Ni 102 to 146°).", "The relaxed crystal is itself among the listed phases, one from OQMD.", "No lower state came from starting with parallel or opposed spins."]}, "run_times": {"relaxation_and_ground_state": ["The learned potential PET-OMat, first guess at the structure, which DFT may not use (32 atoms): 14 s on 4 vCPUs (AMD EPYC).", "r²SCAN single point (32 atoms, 20 k-points, spin-polarised): 60 s on 4 vCPUs (AMD EPYC).", "r²SCAN single point, 16 runs: from 13 s (32 atoms, 90 k-points, light settings) to 86 s (64 atoms, 45 k-points, spin-polarised, light settings) on 16 vCPUs (AMD EPYC), summing to 9.8 min.", "r²SCAN relaxation (32 atoms, 84 k-points, 6 steps): 32 s on 16 vCPUs (AMD EPYC).", "r²SCAN single point with band energies (32 atoms, 108 k-points, bands at 120 k-points): 54 s on 16 vCPUs (AMD EPYC).", "Together these used 3.1 vCPU-hours."]}}